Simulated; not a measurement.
{"formula": "Cs3Bi2I6Cl3", "space_group": "P-3m1", "property": "relaxed structure and ground state", "method": {"name": "BLYP", "program": "dft", "in_general": "The crystal is relaxed with density functional theory in a plane-wave PAW code, using BLYP, a GGA functional, with spin. DFT starts from a learned potential's guess (PET-MAD or PET-OMat) where that lies near the starting structure, and from the starting structure too where the guess goes far. A few collinear magnetic orders are tried wherever a moment survives, and the relaxation keeps the starting symmetry unless such an order lowers it. All this is at 0 K, for perfectly ordered crystals, without zero-point energy, spin–orbit coupling, a Hubbard U or long-range dispersion forces.", "caveats": ["Spin–orbit coupling, which is left out, may narrow this gap. In our tests on 266 insulators with bismuth, pooled over methods from PBE and r²SCAN to hybrids and G₀W₀, it took 0.45 eV off the gap in the median, and up to 1.7."]}, "structure": {"cell": {"a": 8.659, "c": 13.5}, "sites": [["Cs", "1a", 0, 0, 0], ["Cs", "2d", "1/3", "2/3", 0.2056], ["Bi", "2d", "1/3", "2/3", 0.864], ["I", "6i", 0.1655, 0.8345, 0.7451], ["Cl", "3e", 0.5, 0, 0]], "relaxed_in": "BLYP", "starting_structure": "a calculated one, made by putting other elements into a structure from the Materials Project or the Crystallography Open Database and relaxing it with the learned potential PET-OMat", "before_relaxation": {"space_group": "P-3m1", "cell": {"a": 8.418, "c": 10.367}, "sites": [["Cs", "1a", 0, 0, 0], ["Cs", "2d", "1/3", "2/3", 0.3162], ["Bi", "2d", "1/3", "2/3", 0.8423], ["I", "6i", 0.1659, 0.8341, 0.679], ["Cl", "3e", 0.5, 0, 0]]}}, "values": {"volume_Å3_per_atom": 62.61, "density_g_per_cm3": 3.19, "formation_energy_eV_per_atom": -1.173, "band_gap_eV": 2.19, "least_direct_gap_eV": 2.19, "magnetic_order": "none"}, "notes_on_the_results": {"notes": ["Relaxed Cs₃Bi₂I₆Cl₃: space group P-3m1, 14 atoms in the primitive cell, 62.61 Å³ per atom, 3.19 g/cm³", "Neighbours: Cs1 has 6 I at 4.24 Å and 6 Cl at 4.33 Å [CsI₆Cl₆ cuboctahedron]. Cs2 has 3 Cl at 3.74 Å and 6 I at 4.38 Å. Bi has 3 I at 2.98 Å and 3 Cl at 3.10 Å. I has 1 Bi at 2.98 Å and 3 Cs (1 at 4.24 and 2 at 4.38 Å). Cl has 2 Bi at 3.10 Å (180° apart) and 4 Cs (2 at 3.74 and 2 at 4.33 Å).", "The strongest bonds, judged by their lengths, form layers, and the shortest contact between those is I–I at 7.07 Å.", "DFT ends in this structure from a learned potential's guess, which lay near the starting structure.", "Formation energy: −1.173 eV per atom, from bcc Cs (space group Im-3m), rhombohedral Bi (space group R-3m), solid I₂ (space group Cmce) and Cl₂ molecules.", "Magnetism: no moments survive from a start with parallel spins.", "Band gap (BLYP): 2.19 eV, direct, at Γ. The valence bands are as high at A, to within 0.01 eV. Spin–orbit coupling, which is left out, may narrow this gap. In our tests on 266 insulators with bismuth, pooled over methods from PBE and r²SCAN to hybrids and G₀W₀, it took 0.45 eV off the gap in the median, and up to 1.7."]}, "run_times": {"this_calculation": ["The learned potential PET-MAD, first guess at the structure, which DFT may not use (14 atoms): 13 s on 4 vCPUs (Intel Xeon).", "BLYP single point (14 atoms, 18 k-points, spin-polarised): 19 s on 4 vCPUs (AMD EPYC).", "BLYP relaxation, 2 runs (14 atoms, 18 k-points): 11 s (2 steps) and 72 s (23 steps) on 4 vCPUs (AMD EPYC).", "BLYP relaxation (14 atoms, 75 k-points, 2 steps): 13 s on 16 vCPUs (Intel Xeon).", "BLYP single point with band energies (14 atoms, 18 k-points, bands at 44 k-points): 18 s on 16 vCPUs (Intel Xeon).", "BLYP single point with band energies (14 atoms, 18 k-points, bands at 18 k-points): 14 s on 4 vCPUs (AMD EPYC).", "Together these used 17 vCPU-minutes."]}}